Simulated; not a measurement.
{"formula": "Na2ReCl6", "space_group": "R-3", "property": "band gap", "method": {"name": "HSE06, without phonons or spin–orbit coupling", "program": "dft", "known_error": "In our one test on a magnet of a 4d or 5d metal HSE06's gap was about 2 eV wider than the measured one, and in 44 magnetic insulators of 3d metals it missed by 0.7 eV on average."}, "notes": ["Whether the gap is direct is judged in the zone of the magnetic cell, which is twice as large as the crystal's primitive cell and folds its bands.", "Excitations within a partly filled d shell can absorb light far below this gap.", "Spin–orbit coupling, which is left out, may change this gap.", "The remaining notes are on the crystal's structure and ground state.", "The magnetic orders were compared without spin–orbit coupling, which is strong on Re, and can change which is lowest.", "r²SCAN+rVV10 can choose the wrong magnetic order, or give one to a crystal that really has none."], "structure": {"cell": {"a": 6.692, "c": 16.717}, "sites": [["Na", "6c", 0, 0, 0.3121], ["Re", "3a", 0, 0, 0], ["Cl", "18f", -0.0361, 0.2695, 0.9183]], "relaxed_in": "r²SCAN+rVV10", "starting_structure": "a calculated one, made by putting other elements into a structure from the Materials Project or the Crystallography Open Database and relaxing it with the learned potential PET-OMat"}, "values": {"band_gap_eV": 3.01, "gap_type": "indirect", "least_direct_gap_eV": 3.09, "band_gap_with_spin_orbit_eV": null}, "ground_state": {"method": "r²SCAN+rVV10", "program": "dft", "energy_above_hull_meV_per_atom": 12, "band_gap_eV": 1.91, "band_gap_with_spin_orbit_eV": 1.73, "magnetic_order": "antiferromagnetic"}, "notes_on_the_results": {"notes": ["HSE06 with spin–orbit coupling isn't set up here for magnets. The change that the coupling makes in r²SCAN+rVV10 would leave a gap of 2.83 eV, but what it does to this partly filled shell there needn't hold in HSE06.", "The remaining notes are on the crystal's structure and ground state.", "The crystal lies 12 meV per atom above another structure of this formula, one from Alexandria in space group P2_1/c."]}, "run_times": {"this_property": ["HSE06 single point with band energies (18 atoms, 18 k-points, bands at 8 k-points, spin-polarised): 1.9 min on 16 vCPUs (Intel Xeon)."]}}